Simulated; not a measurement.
{"material": "amorphous Si₇₉Ca₂₁ oxynitride with 18% N", "nominal_atomic_percent": {"Ca": 7.95, "N": 11.19, "O": 50.97, "Si": 29.9}, "how_its_cells_were_made": "The learned potential PET-MAD-S 1.6 cooled 6 melts of about 101 atoms (starting temperature 3900 to 4100 K) at 85 to 91 K/ps, with its pressure corrected to DFT's, to 45% of their starting temperature, and then to 300 K in a few ps. VASP, in r²SCAN+rVV10 without spin, then relaxed each glass's atoms and volume at 0 K. Springs kept the hot anions from pairing. So fast a quench leaves more disorder than a real glass has, and the composition may really crystallise or unmix.", "cell": "Number 4 of 6. One cell's values scatter about the glass's.", "atoms_in_the_cell": {"Ca": 8, "N": 12, "O": 52, "Si": 31}, "structure": {"method": "A learned potential's quench, last relaxed in r²SCAN+rVV10 by our DFT code.", "cubic_cell_side_angstrom": 11.193, "positions_angstrom": {"Ca": [[8.87, 1.47, 7.97], [1.65, 7.45, 8.35], [2.51, 0.4, 7.68], [6.04, 7.77, 6.84], [2.22, 9.81, 11.02], [6.83, 10.77, 5.01], [10.56, 10.33, 1.59], [9.01, 5.41, 8.44]], "N": [[2.28, 2.07, 2.93], [8.91, 3.31, 3.9], [1.38, 3.82, 5.12], [10.22, 7.62, 0.48], [9.25, 5.52, 2.16], [2.78, 4.76, 2.94], [8.28, 6.2, 10.59], [10.55, 5.41, 6.42], [0.05, 0.82, 8.46], [9.3, 2.89, 1.13], [8.64, 0.23, 0.4], [4.63, 4.23, 7.36]], "O": [[2.86, 0.85, 5.66], [1.19, 6.52, 4.66], [11.0, 1.63, 4.38], [4.45, 3.43, 10.05], [3.55, 6.24, 0.84], [6.12, 10.04, 7.14], [1.1, 8.87, 1.56], [9.85, 9.91, 7.77], [3.8, 11.14, 1.72], [10.11, 7.64, 8.93], [0.11, 3.67, 2.75], [2.27, 4.15, 0.19], [8.3, 7.63, 7.11], [8.92, 0.82, 2.95], [6.32, 8.5, 4.81], [1.17, 0.24, 1.2], [3.9, 6.9, 7.6], [2.23, 2.51, 9.09], [6.0, 10.54, 0.12], [4.25, 2.92, 4.53], [5.12, 0.44, 4.11], [3.53, 5.59, 5.32], [1.96, 5.17, 7.37], [10.66, 9.81, 10.25], [0.12, 2.6, 10.47], [0.15, 3.29, 7.74], [4.53, 3.1, 1.81], [7.84, 7.78, 2.76], [5.3, 1.58, 6.42], [6.47, 2.92, 8.23], [6.43, 4.1, 3.17], [10.99, 8.0, 6.48], [8.62, 1.11, 5.62], [5.24, 7.21, 2.65], [6.18, 5.34, 9.31], [7.12, 0.12, 9.2], [1.03, 6.16, 1.5], [3.01, 1.65, 0.18], [9.95, 7.24, 4.24], [9.02, 3.26, 9.45], [1.4, 9.72, 8.52], [6.07, 9.69, 2.53], [6.85, 1.98, 1.61], [6.91, 3.68, 5.76], [6.44, 4.47, 0.58], [4.33, 11.1, 8.94], [1.57, 7.65, 10.51], [10.45, 4.91, 11.03], [8.14, 9.12, 10.3], [7.84, 5.76, 4.51], [4.19, 8.84, 0.86], [5.85, 7.05, 0.07]], "Si": [[8.74, 6.59, 3.41], [0.91, 2.72, 3.84], [2.19, 5.24, 4.46], [8.39, 1.47, 1.46], [5.77, 10.91, 8.39], [9.92, 3.37, 10.79], [3.55, 3.22, 3.09], [4.25, 1.32, 5.07], [5.04, 10.17, 1.38], [6.11, 3.42, 1.75], [0.66, 4.37, 6.63], [2.96, 2.97, 10.51], [10.93, 6.7, 5.43], [6.34, 8.24, 3.25], [6.73, 5.77, 10.81], [7.53, 10.61, 10.72], [4.68, 7.3, 1.13], [9.73, 3.89, 2.47], [9.35, 1.69, 4.33], [2.37, 5.28, 1.36], [5.39, 4.0, 8.89], [7.51, 4.18, 4.35], [9.64, 8.46, 10.31], [9.48, 6.06, 0.52], [3.54, 5.49, 6.94], [9.69, 8.31, 7.44], [2.5, 0.99, 1.6], [0.59, 2.29, 8.96], [5.75, 3.1, 6.72], [0.76, 7.57, 0.72], [11.13, 10.4, 8.75]]}}, "density": {"method": "The volume that VASP's r²SCAN+rVV10 gave after the learned potential's quench.", "known_error": "It was 4% from the measured density (root mean square) in 45 oxide glasses and dense films.", "g_per_cm3": 2.6}, "thermal_conductivity": {"method": "Calculated by the harmonic theory of Allen and Feldman, in r²SCAN+rVV10 without spin, by our plane-wave PAW DFT code. That relaxed the cell's atoms again at its volume, to 0.003 eV/Å, and found its force constants by perturbation theory, at 500 eV and Γ. They were interpolated to 4×4×4 wavevectors, with the long-ranged forces of the Born charges. A mode's diffusivity sums its couplings to the others by the heat flux, and we gave that sum's delta function a Gaussian's standard deviation of 1.4 meV, which is four spacings of the lower half of the modes. The modes have Bose–Einstein statistics, and the structure is frozen at every temperature. Anharmonicity, the long free paths of sound waves, any electrons' heat and a film's interfaces are left out.", "known_error": "It usually reads low, and it failed its check on films. For about 55 bulk oxide glasses at room temperature, it gave a median 0.8 of the measured value, and 0.65 to 1.1 for eight in ten. About a quarter of those were measured as diffusivities, which we multiplied by our own heat capacities. For 19 oxide and nitride films the median was 0.8 too, but that range was 0.5 to 1.6, and it predicted the changes between one laboratory's films no better than assuming none. In–Zn and In–Ga–Zn oxides read 0.45 to 0.75, and no oxide of Hf or Zr could be checked. Other temperatures are nearly unchecked, and the cold values can be much lower still, as Si₃N₄'s was at 100 K.", "at_300_k_w_per_m_k": 0.879, "along_x_y_and_z_at_300_k_w_per_m_k": [0.888, 0.809, 0.94], "by_temperature_w_per_m_k": {"100 K": 0.427, "150 K": 0.601, "200 K": 0.724, "250 K": 0.812, "300 K": 0.879, "400 K": 0.97, "500 K": 1.03, "600 K": 1.06}}, "dielectric_response": {"method": "Perturbation theory in r²SCAN+rVV10 by our DFT code, on a shifted 2×2×2 mesh, with the ions' part from the harmonic modes at Γ. One soft mode can dominate that part in a cell.", "known_error": "These weren't themselves checked against measurements. In 356 oxide cells both constants were a median 2% above those of a method in VASP, whose static constant erred by about 25% against measured oxides. That one was 1.6 to 1.8 times too high for five of nine films with much La or Zr, and only 0.4 to 0.6 of the four highest measured constants, those of Nb₂O₅, SrTa₂O₆, LaLuO₃ and a bismuth borate.", "electronic_dielectric_constant": 2.64, "static_dielectric_constant": 6.62, "mean_born_charges_e": {"Ca": 2.36, "N": -2.1, "O": -1.75, "Si": 3.13}}, "run_times": ["r²SCAN+rVV10 relaxation, perturbation theory with a field and Allen–Feldman sums in our DFT code (103 atoms): 528 s on 16 vCPUs (AMD EPYC)."]}